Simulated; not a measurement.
{"formula": "SrCu2GeSe4", "space_group": "Ama2", "property": "point defect", "of": {"defect": "Sb on Ge's site"}, "method": {"name": "r²SCAN supercell at one k-point, searched from several starting structures in PBEsol, corrected for its size, and set against HSE06's band edges", "program": "VASP 6.6.1, with our DFT code for the band edges and the permittivity, and pydefect 0.10.1 for the correction"}, "notes": ["Charges from +1 to −3 were calculated, in a supercell of 48 atoms whose images lie 10.8 Å apart. There, at one mean-value k-point, away from Γ, VASP relaxed 19 defect structures with PBEsol, and then, with r²SCAN, the best at each charge that the defect held. A relaxation stops, often at its first step in the second functional, once it is predicted to gain under 4 meV more in the first or 8 meV in the second, and that gain is counted. One that runs out of steps may have up to 50 meV left. The size correction (after Kumagai and Oba) uses a static permittivity of 11.5 to 12.7 by axis.", "The remaining notes are on the crystal's structure and ground state.", "r²SCAN puts Cu's and Ag's filled d levels too high, so such a compound's gap is typically 0.6 to 1.1 eV too narrow, and can close."], "caution": "Some of these results are doubtful; see the notes after them.", "structure": {"cell": {"a": 10.763, "b": 10.816, "c": 6.57}, "sites": [["Sr", "4a", 0, 0, 0], ["Cu", "8c", 0.1301, 0.2189, 0.4054], ["Ge", "4b", 0.25, 0.3536, 0.903], ["Se", "4b", 0.25, 0.0522, 0.2451], ["Se", "4b", 0.25, 0.3934, 0.2587], ["Se", "8c", 0.0765, 0.2471, 0.7589]], "relaxed_in": "r²SCAN", "starting_structure": "a calculated one from the Materials Project"}, "values": {"host_band_gap_eV": 1.7, "stable_charges": [1, 0, -1], "transition_levels": [{"charges": "+1/0", "above_valence_band_eV": 0.74, "below_conduction_band_eV": 0.96}, {"charges": "0/-1", "above_valence_band_eV": 1.15, "below_conduction_band_eV": 0.55}], "formation_energy_with_fermi_level_at_valence_band_top_eV": {"+1": 0.48, "0": 1.22, "-1": 2.38, "-2": 4.48}, "formation_energy_with_fermi_level_in_mid_gap_eV": 1.22, "growth_for_these_energies": {"favours_the_defect": "most", "chemical_potentials_from_elements_at_0_K_eV": {"Sb": 0.0, "Ge": 0.0}, "in_equilibrium_with": ["the phases into which the crystal would decompose, in its place", "elemental Ge", "elemental Sb"]}, "unpaired_electrons": {"+1": 0, "0": 1, "-1": 0}, "capture_of_a_carrier": {"charge_before": 1, "captures": "electron", "zero_phonon_line_eV": 0.96, "relaxation_energy_eV": 0.26, "mean_phonon_energy_meV": 19, "huang_rhys_factor": 13.8, "classical_barrier_to_nonradiative_capture_eV": 0.47, "emission_peak_if_radiative_eV": 0.7, "emission_width_at_300_K_eV": 0.28}}, "ground_state": {"method": "r²SCAN", "program": "our DFT code", "energy_above_hull_meV_per_atom": 12, "magnetic_order": "none"}, "notes_on_the_results": {"notes": ["Aligned by the mean electrostatic potential, HSE06's valence-band top lies 0.62 eV below r²SCAN's, and its conduction-band bottom 0.15 eV above r²SCAN's, whose gap is 0.92 eV with the supercell's settings. Unless it is said below, a deep level stays put while those edges move, so its depth changes by that edge's shift.", "At a charge of +1, it has 4 Se at 2.56 Å, where Ge had 4 Se at 2.39 Å. At a charge of 0, with one unpaired electron and 66% of the atoms' spin on three Se and one Sb, it has 4 Se at 2.62 to 2.67 Å, where Ge had 4 Se at 2.39 Å, and lies 0.3 Å off the site. At a charge of −1, it has 5 Se at 2.70 to 3.27 Å, where Ge had 4 Se at 2.39 Å, and lies 0.6 Å off the site.", "These energies put the crystal 12 meV per atom above its competing phases of other formulas, which is within the functional's error, so it is taken as level with them, which narrows the chemical potentials' range or fixes them.", "At a charge of +1 the defect can capture an electron from the conduction-band bottom, which frees 0.96 eV. The atoms then move, by 4.0 amu^½ Å in mass-weighted distance, and give 0.26 eV to phonons, so the emission peaks at 0.70 eV. Of that relaxation, 0.07 eV is the correction for the cell's size, mostly for the ions' polarisation beyond it. The motion and its forces are only those within the cell. By the forces that set off that motion, the phonons' mean energy is 19 meV, and so the Huang–Rhys factor is 14. That makes the band 0.17 eV wide at half its height in the cold, and 0.28 eV at 300 K. The two states' parabolas cross 0.47 eV up, which is the classical barrier to capture without light. Any error in HSE06's gap passes into these energies. Stiff modes rule the phonons' mean energy, so the Huang–Rhys factor is a lower bound. In our tests in GaN, this method's emission peaks were 0.15 to 0.9 eV too low.", "With the Fermi level at the valence-band top, the formation energy is 6.85 eV at a charge of −3. By these runs that charge is never stable, and in a larger cell the defect may not keep it.", "At a charge of −2, where it isn't stable, the last carriers may be the band's own, which only so small a cell holds near the defect. Only the nearest neighbours are listed, so longer bonds may be left out."], "on_the_method": {"known_error": "Twenty donors' levels were 0.15 eV from measured ones on average, but the seven deeper than 0.1 eV were 0.4 off and the worst 1.4; formation energies were 0.5 eV off for Schottky and Frenkel pairs, nearly all in halides, and a like calculation of neutral oxygen vacancies was 0.8 eV off."}}, "run_times": {"this_property": ["Our DFT code, r²SCAN single point (16 atoms, 32 k-points): 11 s on 4 vCPUs (Intel Xeon 6975P-C).", "Our DFT code, HSE06 single point with band energies (16 atoms, 63 k-points, bands at 3 k-points): 6.8 min on 16 vCPUs (Intel Xeon).", "Our DFT code, r²SCAN single point with band energies (16 atoms, 63 k-points, bands at 4 k-points): 29 s on 4 vCPUs (Intel Xeon).", "Our DFT code, r²SCAN DFPT Γ-point phonons, permittivity and Born charges with their ground state (16 atoms, 75 k-points, 320-point k-mesh for the density and further k-points of its own for the field's response): 8.2 min on 16 vCPUs (AMD EPYC).", "pydefect, finite-size charge corrections, 21 runs: 2 to 3 s each on 4 vCPUs (Intel Xeon), summing to 52 s.", "Its runs, timed or not, include those on the perfect crystal, and any on an element, but not those behind its hull of competing phases."]}}